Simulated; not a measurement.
{"formula": "CdTe0.886Se0.114", "space_group": "F-43m", "property": "random alloy", "of": {"alloy": "CdTe1-xSex", "x": 0.114}, "method": {"name": "r²SCAN+rVV10 on a special quasirandom cell of 70 atoms, at 0 K and without the entropy of mixing; the gap is HSE06's without spin–orbit coupling, self-consistent on one k-point, plus what a dense mesh adds in the end members, and with degenerate band edges averaged", "program": "The DFT code, and icet 4.0 for the arrangement", "known_error": "In our tests on 14 alloys of tetrahedral semiconductors, the gap (with spin–orbit coupling, where that was calculated) was on average 0.2 eV narrower than the measured one (mostly at low temperature); and six alloys' interaction parameters lay on average 0.03 eV from those fitted to phase diagrams, usually above."}, "notes": ["The cell holds only 4 Se atoms, so it is a rough stand-in for a random alloy, above all for the bowing.", "The distances are means over each shared site's 4 nearest atoms.", "The formation energy is relative to hcp Cd, trigonal Se and trigonal Te.", "Our list of phases has no other structure of this formula, so none was compared."], "values": {"band_gap_eV": 1.51, "band_gap_with_spin_orbit_eV": 1.26, "gap_type": "direct", "valence_top_at": "Γ", "conduction_bottom_at": "Γ", "bowing_at_this_x_eV": 0.52, "end_members_gaps_in_this_structure_eV": {"CdTe": 1.57, "CdSe": 1.52}, "mixing_energy_meV_per_atom": 4.0, "interaction_parameter_eV_per_shared_site": 0.078, "formation_energy_eV_per_atom": -0.537, "density_g_per_cm3": 5.75, "volume_Å3_per_atom": 33.83, "volume_above_vegards_law_percent": -0.2, "mean_nearest_neighbour_distances_Å": {"Cd–Te": 2.82, "Cd–Se": 2.67}}, "structure": {"cell": {"a": 6.468}, "sites": [["Cd", "4a", 0, 0, 0], [{"Te": 0.886, "Se": 0.114}, "4c", 0.25, 0.25, 0.25]], "relaxed_in": "r²SCAN+rVV10", "starting_structure": "one between the relaxed CdTe and CdSe, both begun in the structure of CdTe, which is a measured one from the Crystallography Open Database"}, "ground_state": {"method": "r²SCAN+rVV10", "program": "dft", "energy_above_hull_meV_per_atom": 4}, "notes_on_the_results": {"notes": ["The gap with spin–orbit coupling is HSE06's, less the 0.25 eV that the coupling takes from r²SCAN+rVV10's gap in this cell.", "The structure is the supercell's average, in CdTe's symmetry, and the atoms lie up to 0.20 Å from its sites. A learned potential took the relaxation's first steps, and DFT finished it."]}, "run_times": {"this_property": ["r²SCAN+rVV10 single point, 7 runs (2 atoms): from 3 s (8×8×8 k-mesh) to 13 s (5×5×5 k-mesh) on 4 vCPUs, summing to 53 s.", "r²SCAN+rVV10 relaxation, 2 runs (2 atoms): 12 s (5×5×5 k-mesh, 5 steps) and 19 s (7×7×7 k-mesh, 4 steps) on 4 vCPUs (Intel Xeon).", "r²SCAN+rVV10 relaxation (70 atoms, 2×2×2 k-mesh, 4 steps): 30 min on 16 vCPUs (AMD EPYC).", "r²SCAN+rVV10 single point with band energies, 6 runs (2 atoms): from 2 s (5×5×5 k-mesh, bands at 2 k-points) to 4 s (35 k-points, bands at 2 k-points) on 4 vCPUs, summing to 19 s.", "r²SCAN+rVV10 single point with band energies (70 atoms, 1 k-point, bands at 1 k-point): 73 s on 16 vCPUs (AMD EPYC).", "r²SCAN+rVV10+SOC single point with band energies, 4 runs (2 atoms): from 7 s (35 k-points, bands at 2 k-points) to 15 s (5×5×5 k-mesh, bands at 6 k-points) on 4 vCPUs, summing to 44 s.", "r²SCAN+rVV10+SOC single point with band energies (70 atoms, 1 k-point, bands at 1 k-point): 44 min on 16 vCPUs (AMD EPYC).", "The learned potential PET-MAD, relaxations of the shaken end members, with the choice of their supercell (70 atoms): 28 s on 4 vCPUs (Intel Xeon).", "HSE06 single point with band energies, 4 runs (2 atoms, bands at 2 k-points): from 7 s (6×6×6 k-mesh) to 18 s (35 k-points) on 16 vCPUs (AMD EPYC), summing to 41 s.", "icet and the learned potential PET-MAD, search for a special quasirandom structure, and its relaxation to start DFT from (70 atoms): 24 s on 4 vCPUs (Intel Xeon).", "HSE06 single point with unfolded bands (70 atoms, 1 k-point, bands at 1 k-point): 16 min on 32 vCPUs (Intel Xeon).", "Together these used 29 vCPU-hours.", "Of these, the runs added for a random alloy's supercell used 29 vCPU-hours.", "Its runs, timed or not, include those on its pure end members."]}}